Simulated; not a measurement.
{"formula": "In2MoO6", "space_group": "P4_2/mnm", "property": "point defect", "of": {"defect": "Mo vacancy"}, "method": {"name": "HSE06 supercell at one k-point, with the atoms held where r²SCAN left them after a search in PBEsol, and corrected for its size", "program": "VASP 6.6.1, with our DFT code for the band gap and the permittivities, and pydefect 0.10.1 for the correction"}, "notes": ["Charges from +4 to −6 were calculated, in a supercell of 72 atoms whose images lie 9.6 Å apart. There, at one mean-value k-point, away from Γ, VASP relaxed 90 defect structures with PBEsol, and then, with r²SCAN, the best at each charge that the defect held. A relaxation stops, often at its first step in the second functional, once it is predicted to gain under 4 meV more in the first or 8 meV in the second, and that gain is counted. One that runs out of steps may have up to 50 meV left. The size correction (after Kumagai and Oba) uses a static permittivity of 38 to 40 by axis.", "The remaining notes are on the crystal's structure and ground state.", "The gap in r²SCAN is typically 20 to 30% too narrow, by our tests."], "caution": "Some of these results are doubtful; see the notes after them.", "structure": {"cell": {"a": 4.815, "c": 9.549}, "sites": [["In", "4e", 0, 0, 0.3354], ["Mo", "2a", 0, 0, 0], ["O", "4f", 0.2827, 0.2827, 0], ["O", "8j", 0.3118, 0.3118, 0.3505]], "relaxed_in": "r²SCAN", "starting_structure": "a calculated one from the Alexandria database"}, "values": {"host_band_gap_eV": 2.32, "stable_charges": [4, 3, 1, 0, -4, -6], "further_charges_may_be_stable": true, "transition_levels": [{"charges": "+4/+3", "above_valence_band_eV": 0.22, "below_conduction_band_eV": 2.1}, {"charges": "+3/+1", "above_valence_band_eV": 1.05, "below_conduction_band_eV": 1.27}, {"charges": "+1/0", "above_valence_band_eV": 1.57, "below_conduction_band_eV": 0.74}, {"charges": "0/-4", "above_valence_band_eV": 1.64, "below_conduction_band_eV": 0.68}, {"charges": "-4/-6", "above_valence_band_eV": 1.77, "below_conduction_band_eV": 0.54}]}, "ground_state": {"method": "r²SCAN", "program": "our DFT code", "energy_above_hull_meV_per_atom": 79, "magnetic_order": "none"}, "notes_on_the_results": {"notes": ["VASP then ran HSE06 on eleven of the defect's structures and on the perfect cell, with the atoms held. Those are the states that were stable in r²SCAN or might become so, and the hybrid hasn't tested any other charge. The valence-band top is the perfect cell's highest level, moved by r²SCAN's step from its k-point to the true top, and the gap of 2.3 eV is HSE06's by our DFT code.", "As the Fermi level rises through the gap, the defect's charge goes from +4 to +3, then +1, then 0, then −4, then −6. (+4/+3) lies 0.22 eV above the valence-band top and 2.10 eV below the conduction-band bottom. (+3/+1) lies 1.05 eV above the valence-band top and 1.27 eV below the conduction-band bottom. It takes more than one electron at once (negative U), and there the charge +2 lies 0.26 eV higher. (+1/0) lies 1.57 eV above the valence-band top and 0.74 eV below the conduction-band bottom. (0/−4) lies 1.64 eV above the valence-band top and 0.68 eV below the conduction-band bottom. It takes more than one electron at once (negative U), and there the charge −1 lies 0.16 eV higher, −2 lies 1.04 eV higher and −3 lies 0.79 eV higher. (−4/−6) lies 1.77 eV above the valence-band top and 0.54 eV below the conduction-band bottom. It takes more than one electron at once, but there the charge −5 lies 0.07 eV higher, so near that a negative U isn't shown.", "Counting from the valence-band top, the study from r²SCAN's energies, in the same gap, has (+4/+3) at 0.58 eV; (+3/+1) at 1.12 eV; (+1/0) at 1.34 eV; (0/−5) at 1.58 eV; (−5/−6) at 1.92 eV.", "At a charge of −6, one In atom nearby moves 3.2 Å, into the empty site, and then has 6 O at 2.02 to 2.16 Å. At a charge of −4, with two unpaired electrons and 82% of the atoms' spin on two O, one In atom nearby moves 3.3 Å, into the empty site, and then has 6 O at 2.02 to 2.23 Å. At a charge of 0, with two unpaired electrons and 81% of the atoms' spin on two O, one O atom nearby moves 1.7 Å, and then has 1 O at 1.26 Å, while one other O atom moves 1.0 Å, and 4 atoms have between them formed 2 O–O bonds of 1.26 to 1.48 Å. At a charge of +1, with one unpaired electron and 93% of the atoms' spin on three O, one O atom nearby moves 1.9 Å, into the empty site, and then has 2 O at 1.34 to 1.37 Å, and 5 atoms have between them formed 3 O–O bonds of 1.34 to 1.49 Å. At a charge of +3, with one unpaired electron and 68% of the atoms' spin on three O, one O atom nearby moves 1.9 Å, into the empty site, and then has 2 O at 1.38 Å, while one other O atom moves 1.4 Å towards the site, and 6 atoms have between them formed 4 O–O bonds of 1.38 to 1.43 Å.", "At a charge of +2, HSE06 leaves a force of 1.7 eV/Å, net of any in the perfect cell, on an atom of a localised state that misses being stable by 0.26 eV, so that state might gain up to some tenths of an eV by relaxing.", "At a charge of −4 or above, the vacancy's holes can bond the anions around it in many ways. So further starting structures brought those anions together, or moved one towards the empty site. The most promising new structures, if any, were also relaxed in r²SCAN, and count where it finds them clearly lower. A still lower one isn't ruled out. That near the valence-band top, and at so high a charge, (+4/+3) may not lie in the gap at all, given the error of the correction for the cell's size. At a charge of −6 the correction for the cell's size is 3.4 eV. It takes the charge as a point, and hasn't been tested here at so high a charge, so what rests on that state is less sure than usual.", "Each charge's spin was chosen at a k-point that splits degenerate levels, and in PBEsol unless another came close there, so a higher one may be the true one. At a charge of −6 and −4 it has in effect become In on Mo's site beside a vacancy of In. No barrier to that change was calculated, so a plain vacancy may persist, with other levels. Only the nearest neighbours are listed, so longer bonds may be left out.", "The study in r²SCAN has these doubts, which the hybrid hasn't tested. With the Fermi level at the conduction-band bottom, In on Mo's site and a distant vacancy of In together cost 2.1 eV less, so there this vacancy may turn into such a pair.", "In the study in r²SCAN, the last hole at a charge of +4 is bound hardly more deeply, if at all, than one that traps itself in the perfect crystal, which gains 0.56 eV with its self-interaction avoided. So it may belong or pass to the host, and that charge may not be stable."], "on_the_method": {"known_error": "This sort of defect wasn't checked systematically, but donors' levels deeper than 0.1 eV were 0.3 eV from measured ones on average, and anion vacancies' 0.5 eV."}}, "run_times": {"this_property": ["Our DFT code, r²SCAN single point (18 atoms, 75 k-points): 8 s on 4 vCPUs (Intel Xeon 6975P-C).", "Our DFT code, HSE06 single point (18 atoms, 64 k-points): 39 s on 16 vCPUs (AMD EPYC).", "Our DFT code, r²SCAN single point with band energies (18 atoms, 108 k-points, bands at 4 k-points): 12 s on 4 vCPUs (AMD EPYC).", "Our DFT code, r²SCAN DFPT Γ-point phonons, permittivity and Born charges with their ground state (18 atoms, 100 k-points, further k-points of its own for the field's response): 76 s on 16 vCPUs (AMD EPYC).", "pydefect, finite-size charge corrections, 108 runs: 2 to 4 s each on 4 vCPUs, summing to 4.0 min.", "Its runs, timed or not, include those on the perfect crystal, and the semilocal search for the defect's structures."]}}